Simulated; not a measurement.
{"formula": "ZnFeCrO4", "space_group": "Imma", "property": "relaxed structure and formation energy", "method": {"name": "r²SCAN+U (U = 2.5 eV on Fe and 1 eV on Cr)", "program": "dft", "known_error": "On oxides and halides with a U in our tests, it missed measured formation enthalpies by 0.03 eV per atom and volumes by 1% on average. Its competing phases and elements may have used any of our builds. Put on one zero, their energies agreed within 0.13 meV per atom in nine of ten, but about one magnetic run in fifty ended in another state."}, "notes": ["A learned potential took the relaxation's first steps, and DFT finished it. No distortion of lower symmetry was looked for, except any that an order of spins or orbitals brings, so the crystal may be unstable against one.", "The hull is built from a list of measured and predicted phases of these elements, in the same method. Most of those were relaxed by a learned potential and then loosely by DFT, which in a few left the potential's cell as it was.", "The energies of the metals with a U, and of O₂, F₂ and Cl₂, each have a shift that is fitted to measured formation enthalpies.", "A label such as O1 counts that element's sites, in the structure's order.", "The formation energy is relative to hcp Zn, Fe's fitted energy, Cr's fitted energy and O₂'s fitted energy.", "Our list of phases has no other structure of this formula, so none was compared.", "The relaxed crystal is itself among the listed phases, one from the Materials Project.", "In our tests on oxides, the gap in r²SCAN with a U missed measured ones by 0.5 eV on average, and was about as often too wide as too narrow.", "r²SCAN+U can choose the wrong magnetic order, or give one to a crystal that really has none."], "structure": {"cell": {"a": 5.93, "b": 5.943, "c": 8.372}, "sites": [["Zn", "4e", 0, 0.25, 0.6267], ["Fe", "4c", 0.25, 0.25, 0.25], ["Cr", "4a", 0, 0, 0], ["O", "8h", 0, 0.0192, 0.2377], ["O", "8i", 0.2256, 0.25, 0.0078]], "relaxed_in": "r²SCAN+U (U = 2.5 eV on Fe and 1 eV on Cr)", "before_relaxation": {"source": "a calculated one from the Materials Project", "space_group": "Imma", "cell": {"a": 6.013, "b": 6.038, "c": 8.506}, "sites": [["Zn", "4e", 0, 0.25, 0.6274], ["Fe", "4c", 0.25, 0.25, 0.25], ["Cr", "4a", 0, 0, 0], ["O", "8h", 0, 0.0213, 0.2379], ["O", "8i", 0.2269, 0.25, 0.01]]}}, "values": {"formation_energy_eV_per_atom": -1.984, "energy_above_hull_meV_per_atom": 0, "band_gap_eV": 1.58, "gap_is_direct": false, "least_direct_gap_eV": 1.6, "density_g_per_cm3": 5.34, "volume_Å3_per_atom": 10.54, "magnetic_order": "ferrimagnetic", "kind_of_order_is_decided_in_this_method": true, "net_moment_μB_per_formula_unit": 2.0, "dimensions_of_bonding": 3, "is_polar": false, "nearest_neighbours_Å": {"Zn–O": 1.96, "Cr–O": 1.99, "Fe–O": 2.02}, "neighbours": {"Zn": "4 O (2 at 1.96 and 2 at 1.98 Å) [ZnO₄ tetrahedron]", "Fe": "6 O (4 at 2.02 and 2 at 2.03 Å) [FeO₆ octahedron, angles 84 to 96°]", "Cr": "6 O (2 at 1.99 and 4 at 2.00 Å) [CrO₆ octahedron, angles 84 to 96°]", "O1": "1 Zn at 1.96 Å, 1 Cr at 1.99 Å and 2 Fe at 2.02 Å", "O2": "1 Zn at 1.98 Å, 2 Cr at 2.00 Å and 1 Fe at 2.03 Å"}, "shortest_distances_of_other_pairs_Å": {"Fe–Cr": 2.96, "Fe–Fe": 2.97, "Cr–Cr": 2.97, "Zn–Cr": 3.46, "Zn–Fe": 3.48, "Zn–Zn": 3.61}, "lowest_mixture_of_other_formulas": [{"formula": "Zn2Fe3CrO8", "space_group": "R-3m", "share_of_atoms": 0.667, "formation_energy_eV_per_atom": -1.844, "structure_is_from": "the Materials Project"}, {"formula": "ZnCr2O4", "space_group": "Fd-3m", "share_of_atoms": 0.333, "formation_energy_eV_per_atom": -2.261, "structure_is_from": "the Materials Project"}], "energy_above_that_mixture_meV_per_atom": 0}, "notes_on_the_results": {"notes": ["Through its 4 O, Zn shares corners with 6 Fe and 6 Cr. Through its 6 O, Fe shares edges with 2 Fe and 4 Cr, and corners with 6 Zn. Through its 6 O, Cr shares edges with 4 Fe and 2 Cr, and corners with 6 Zn.", "Occupations of the d shells' natural orbitals, out of 1 for each spin, with U = 1 eV on Cr and 2.5 eV on Fe: Fe, majority 1.00 × 3, 0.99 × 2 and minority 0.28, 0.27, 0.09, 0.08 × 2; Cr, majority 0.98 × 2, 0.97, 0.32, 0.31 and minority 0.24, 0.23, 0.09 × 3.", "The band gap is indirect, from the zone-boundary point k = (0, 0, 1) to Γ. Both edges of the gap belong to the minority spin. The least direct gap within one spin lies at the zone-boundary point k = (0, 0, 1). Here k is in the reciprocal axes of the conventional cell."]}, "run_times": {"relaxation_and_ground_state": ["r²SCAN+U single point, 13 runs: from 4 s (14 atoms, 48 k-points, spin-polarised, light settings) to 25 s (14 atoms, 4×4×4 k-mesh, spin-polarised) on 4 vCPUs, summing to 3.0 min.", "r²SCAN+U single point, 4 runs (spin-polarised): from 4 s (14 atoms, 48 k-points, light settings) to 13 s (28 atoms, 24 k-points, light settings) on 16 vCPUs, summing to 34 s.", "r²SCAN+U relaxation (14 atoms, 4×4×4 k-mesh, spin-polarised, 6 steps): 8 s on 16 vCPUs (AMD EPYC).", "r²SCAN+U relaxation, 3 runs (spin-polarised): from 19 s (14 atoms, 4×4×4 k-mesh, 6 steps) to 40 s (14 atoms, 4×4×4 k-mesh, 5 steps) on 4 vCPUs, summing to 85 s.", "r²SCAN+U search for the lowest filling of the orbitals (14 atoms, 16 k-points, spin-polarised, light settings): 2.1 min on 4 vCPUs (Intel Xeon Platinum 8488C).", "r²SCAN+U single point with band energies, 3 runs (14 atoms, 300 k-points, spin-polarised): from 23 s (bands at 21 k-points) to 47 s (bands at 17 k-points) on 4 vCPUs, summing to 96 s.", "Together these used 44 vCPU-minutes."]}}